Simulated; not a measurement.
{"formula": "Cr5Pt3", "space_group": "Cmmm", "property": "relaxed structure and formation energy", "method": {"name": "r²SCAN", "program": "dft", "known_error": "On magnetic metals in our tests, it missed measured formation enthalpies by 0.08 eV per atom and volumes by 2% on average. Its competing phases and elements may have used any of our builds. Put on one zero, their energies agreed within 0.13 meV per atom in nine of ten, but about one magnetic run in fifty ended in another state."}, "notes": ["A learned potential took the relaxation's first steps, and DFT finished it. No distortion of lower symmetry was looked for, except any that an order of spins or orbitals brings, so the crystal may be unstable against one.", "The values with spin–orbit coupling rest on a further run, with no atom moved and the spins started along c. All the others leave it out.", "The hull is built from a list of measured and predicted phases of these elements, in the same method. Most of those were relaxed by a learned potential and then loosely by DFT, which in a few left the potential's cell as it was.", "In our tests the cohesive energies of 22 transition metals missed by 0.4 eV per atom on average, and a compound carries its elements' errors in proportion.", "The states at the Fermi level are averaged over about 0.1 eV.", "A label such as Cr1 counts that element's sites, in the structure's order.", "The formation energy is relative to antiferromagnetic bcc Cr and fcc Pt.", "Our list of phases has no other structure of this formula, so none was compared.", "r²SCAN puts the magnetic metals Cr, Fe and Co too low in energy beside many of their compounds, so one that has been made can seem unstable, most of all where that element is among its competing phases. In our tests, the formation energies of CoSb, Co₂P, Zr₂Co, HfCo₂, FeGe, FeSi and Cr₃Si lay about 0.1 to 0.2 eV per atom above measured ones, but those of Pt's alloys with Cr or Fe (CrPt₃, FePt, FePt₃ and Fe₃Pt) lay about as far below.", "r²SCAN can give a metal moments that are too large, or that the real one lacks, and can choose the wrong order.", "r²SCAN's large moments on Cr made several metals' volumes over 5% too large in our tests."], "structure": {"cell": {"a": 7.563, "b": 7.728, "c": 3.925}, "sites": [["Cr", "2a", 0, 0, 0], ["Cr", "4e", 0.25, 0.25, 0], ["Cr", "4j", 0, 0.2618, 0.5], ["Pt", "2b", 0.5, 0, 0], ["Pt", "4h", 0.2382, 0, 0.5]], "relaxed_in": "r²SCAN", "before_relaxation": {"source": "a calculated one from the Alexandria database", "space_group": "Cmmm", "cell": {"a": 7.447, "b": 7.765, "c": 3.887}, "sites": [["Cr", "2a", 0, 0, 0], ["Cr", "4e", 0.25, 0.25, 0], ["Cr", "4j", 0, 0.2606, 0.5], ["Pt", "2b", 0.5, 0, 0], ["Pt", "4h", 0.2374, 0, 0.5]]}}, "values": {"formation_energy_eV_per_atom": -0.335, "energy_above_hull_meV_per_atom": 23, "cohesive_energy_eV_per_atom": 4.64, "band_gap_eV": 0.0, "states_at_fermi_level_per_eV_per_atom": 0.51, "unenhanced_sommerfeld_coefficient_mJ_per_K2_per_mol_of_atoms": 1.21, "density_g_per_cm3": 12.24, "volume_Å3_per_atom": 14.34, "magnetic_order": "ferrimagnetic", "kind_of_order_is_decided_in_this_method": true, "net_moment_μB_per_formula_unit": 3.33, "formation_energy_with_spin_orbit_eV_per_atom": -0.328, "band_gap_with_spin_orbit_eV": 0.0, "states_at_fermi_level_with_spin_orbit_per_eV_per_atom": 0.52, "dimensions_of_bonding": 3, "is_polar": false, "nearest_neighbours_Å": {"Cr–Pt": 2.66}, "neighbours": {"Cr1": "4 Pt at 2.66 Å and 8 Cr (4 at 2.70 and 4 at 2.82 Å) [cuboctahedron]", "Cr2": "6 Pt (2 at 2.70 and 4 at 2.76 Å) and 6 Cr (2 at 2.70 and 4 at 2.73 Å) [cuboctahedron]", "Cr3": "6 Pt (2 at 2.69, 2 at 2.70 and 2 at 2.71 Å) and 6 Cr (4 at 2.73 and 2 at 2.82 Å) [cuboctahedron]", "Pt1": "8 Cr (4 at 2.69 and 4 at 2.70 Å) and 4 Pt at 2.79 Å [cuboctahedron]", "Pt2": "10 Cr at 2.66 to 2.76 Å and 2 Pt at 2.79 Å [cuboctahedron]"}, "lowest_mixture_of_other_formulas": [{"formula": "CrPt", "space_group": "P4/mmm", "share_of_atoms": 0.75, "formation_energy_eV_per_atom": -0.477, "structure_is_from": "the Materials Project"}, {"formula": "Cr", "share_of_atoms": 0.25}], "energy_above_that_mixture_meV_per_atom": 23}, "run_times": {"relaxation_and_ground_state": ["The learned potential PET-OMat, first guess at the structure, which DFT may not use (8 atoms): 9 s on 4 vCPUs (AMD EPYC).", "r²SCAN single point (8 atoms, 72 k-points, spin-polarised): 2.2 min on 4 vCPUs (AMD EPYC).", "r²SCAN relaxation, 8 runs (8 atoms, spin-polarised): from 11 s (320 k-points, 4 steps) to 30 s (800 k-points, 5 steps) on 16 vCPUs (AMD EPYC), summing to 2.2 min.", "r²SCAN single point, 12 runs (8 atoms, spin-polarised, light settings): from 14 s to 19 s (both of those: 360 k-points) on 4 vCPUs (AMD EPYC), summing to 3.1 min.", "r²SCAN single point, 21 runs (spin-polarised): from 10 s (8 atoms, 360 k-points, light settings) to 23 s (16 atoms, 192 k-points, light settings) on 16 vCPUs (AMD EPYC), summing to 5.5 min.", "r²SCAN single point with band energies (8 atoms, 800 k-points, bands at 283 k-points, spin-polarised): 20 s on 16 vCPUs (AMD EPYC).", "r²SCAN single point with density of states (8 atoms, 192 k-points, 1,536-point k-mesh for the density of states, spin-polarised): 14 s on 16 vCPUs (AMD EPYC).", "r²SCAN+SOC single point with density of states (8 atoms, 192 k-points, 1,536-point k-mesh for the density of states): 37 s on 16 vCPUs (AMD EPYC).", "Together these used 2.7 vCPU-hours."]}}